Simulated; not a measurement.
{"formula": "Ti4TaMo", "space_group": "C2/m", "property": "a calculation that gave no result", "of": {"calculation": "magnetocrystalline anisotropy", "settings": {"functional": "r2SCAN", "self-consistent": false}}, "method": {"name": "magnetocrystalline anisotropy, for the crystal as relaxed in r²SCAN", "program": "dft"}, "caution": "The crystal's structure or ground state is in some doubt; see the notes after the results.", "structure": {"cell": {"a": 9.658, "b": 4.556, "c": 5.59, "beta": 124.65}, "sites": [["Ti", "4i", 0.3065, 0, 0.6599], ["Ti", "4i", 0.3465, 0, 0.188], ["Ta", "2a", 0, 0, 0], ["Mo", "2c", 0, 0, 0.5]], "relaxed_in": "r²SCAN", "starting_structure": "a calculated one from the Alexandria database"}, "ground_state": {"method": "r²SCAN", "program": "dft", "energy_above_hull_meV_per_atom": 46, "magnetic_order": "antiferromagnetic", "kind_of_order_is_decided_in_this_method": false}, "notes_on_the_results": {"notes": ["The anisotropy is not settled, since the spins' response to spin–orbit coupling could not be solved.", "The remaining notes are on the crystal's structure and ground state.", "The magnetic order is undecided, since the lowest states are too close to rank with confidence. Only some starts reach its moments, and DFT often gives such a metal moments that the real one lacks, so this one's may not be real."]}, "run_times": {"this_calculation": ["r²SCAN single point with force-theorem magnetic anisotropy, stopped by an error (12 atoms, 192 k-points, spin-polarised): 50 s on 16 vCPUs (AMD EPYC)."]}}